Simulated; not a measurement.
{"formula": "BaFe2I8", "space_group": "C2/m", "property": "magnetic ordering temperature, exchange couplings and magnons", "method": {"name": "r²SCAN+U+rVV10 (U = 2.5 eV on Fe) fit to collinear orders' energies, with a classical Monte Carlo", "program": "The DFT code and UppASD 6.0.2", "known_error": "On oxides and fluorides with a U it was mostly too low, and came within a quarter of the measured ordering temperature for 7 of 9 in our first test but only 1 of 11 in a second, where it gave 0.1 to 2 times the measured one, and it was far too high for a ferromagnetic iodide."}, "notes": ["These values belong to the calculated collinear order, which may well not be the real one, and another order would have others.", "The couplings are from the energies of collinear orders, with the relaxed crystal held. 19 runs were made, in cells of up to 22 atoms. The k-meshes have 12 to 27 points.", "The Curie–Weiss temperature is much rougher than an ordering temperature, and can have the wrong sign where couplings compete.", "A coupling's neighbours are the number of such pairs that an atom of its first site has, on average.", "With the same couplings, quantum spins S would have mean-field and Curie–Weiss temperatures (S + 1)/S times as large as these classical ones.", "With a U the couplings and magnons may still be too strong. Classical spins order too low, which can hide that in the temperature.", "The values leave out spin–orbit coupling.", "The remaining notes are on the crystal's structure and ground state.", "In our tests on five chlorides and bromides, the gap in r²SCAN with a U was up to 1.5 eV too narrow.", "With spin–orbit coupling a gap in r²SCAN+U+rVV10 is usually too narrow, so it needn't be nearer the real one than the gap without.", "r²SCAN+U+rVV10 can choose the wrong magnetic order, or give one to a crystal that really has none."], "caution": "Some of these results are doubtful; see the notes after them.", "values": {"neel_temperature_K": null, "mean_field_temperature_K": 58, "curie_weiss_temperature_K": -135, "model_keeps_the_order": true, "magnon_bandwidth_meV": 7.8, "fastest_magnon_speed_km_per_s": 5.7, "mean_spins_with_what_they_induce_μB": {"Fe": 5.0}, "chief_couplings": [{"pair": "Fe–Fe", "distance_Å": 5.56, "neighbours": 2, "spins": "opposed", "J_meV": -0.38}, {"pair": "Fe–Fe", "distance_Å": 5.72, "neighbours": 1, "spins": "parallel", "J_meV": -0.71}, {"pair": "Fe–Fe", "distance_Å": 6.57, "neighbours": 2, "spins": "opposed", "J_meV": -6.1}, {"pair": "Fe–Fe", "distance_Å": 8.21, "neighbours": 2, "spins": "parallel", "J_meV": -2.3}, {"pair": "Fe–Fe", "distance_Å": 8.34, "neighbours": 4, "spins": "opposed", "J_meV": -3.02}, {"pair": "Fe–Fe", "distance_Å": 8.86, "neighbours": 1, "spins": "parallel", "J_meV": -0.9}, {"pair": "Fe–Fe", "distance_Å": 8.92, "neighbours": 1, "spins": "parallel", "J_meV": -3.72}]}, "structure": {"cell": {"a": 14.527, "b": 8.212, "c": 8.381, "beta": 105.99}, "sites": [["Ba", "2a", 0, 0, 0], ["Fe", "4i", 0.1982, 0, 0.6818], ["I", "4i", 0.1771, 0, 0.3679], ["I", "4i", 0.3783, 0, 0.8098], ["I", "8j", 0.1154, 0.2469, 0.7701]], "relaxed_in": "r²SCAN+U+rVV10 (U = 2.5 eV on Fe)", "starting_structure": "a calculated one from the Alexandria database"}, "ground_state": {"method": "r²SCAN+U+rVV10", "program": "dft", "energy_above_hull_meV_per_atom": 110, "magnetic_order": "antiferromagnetic"}, "notes_on_the_results": {"notes": ["They are fitted to E = −Σ J e·e over pairs of unit vectors, so a positive J favours parallel spins. There are 8 couplings, out to 8.9 Å, which take in those of longer bonds. Of the couplings, 1 is too small to tell from none, and taken as none. The fit misses the energies by 0.14 meV per spin, where those energies span 25 meV per spin.", "All of one atom's couplings add up to: Fe +15.1 meV. In such a sum each counts as positive where it favours this order. In the model, parallel spins lie 25 meV per spin above this order, with the structure held.", "This order isn't quite stable in the model, but cooling it in UppASD finds nothing that is lower by a thousandth of its energy.", "In a classical Monte Carlo (UppASD) it orders at 25 K, against 58 K in mean field. In one direction the order has next to no stiffness, so the Monte Carlo's figure depends much on the shape of the sample that was simulated, and isn't given as a value.", "The magnons are from linear spin-wave theory without anisotropy. The long waves' speed in the slowest direction couldn't be settled.", "The remaining notes are on the crystal's structure and ground state.", "The crystal's relaxation moved far from the starting structure.", "The ground state's band edges weren't searched for again with spin–orbit coupling, so its gap with that may be too wide."]}, "run_times": {"this_property": ["r²SCAN+U+rVV10 single point, 17 runs (22 atoms, spin-polarised): from 9 s (15 k-points) to 36 s (12 k-points) on 16 vCPUs, summing to 5.3 min.", "r²SCAN+U+rVV10 single point, 2 runs (11 atoms, 3×3×3 k-mesh, spin-polarised): 18 to 26 s each on 4 vCPUs (Intel Xeon).", "UppASD, classical Heisenberg Monte Carlo temperature scan with the model's ground state and spin waves (4 spins and 26 couplings per cell, supercells of some thousands of spins): 24 s on 16 vCPUs (AMD EPYC).", "Together these used 94 vCPU-minutes."]}}